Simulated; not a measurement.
{"formula": "KTl2VCl6", "space_group": "R-3", "property": "effective masses", "method": {"name": "r²SCAN+U+rVV10 without spin–orbit coupling or phonons, as the bare bands' conductivity masses, averaged over each edge's carriers at 300 K", "program": "The DFT code and BoltzTraP2 26.3.1"}, "notes": ["A carrier's mass is the harmonic mean over directions.", "The distance to the next band is the least at one k-point, among the states within 0.1 eV of the edge.", "A density-of-states mass is that of one band with both spins which would hold as many carriers.", "The moments are held in their order, which a real crystal may have lost at 300 K. Another order, even of nearly the same energy, can halve or double a heavy mass.", "These masses can depend strongly on the U, and with the same U two codes differed by a quarter in one of our tests. Real carriers in such a crystal may hop as small polarons, which are left out.", "Coordinates of k are in the reciprocal axes of the conventional cell.", "The remaining notes are on the crystal's structure and ground state.", "In our tests on five chlorides and bromides, the gap in r²SCAN with a U was up to 1.5 eV too narrow.", "r²SCAN+U+rVV10 can choose the wrong magnetic order, or give one to a crystal that really has none."], "caution": "Some of these results are doubtful; see the notes after them.", "values": {"electron_mass_mₑ": 6.5, "electron_masses_by_direction_mₑ": {"in the ab plane": 9.9, "along c": 3.9}, "electron_density_of_states_mass_mₑ": 3.4, "effective_density_of_conduction_states_at_300_K_per_cm3": 1.6e+20, "conduction_bottom_at": "Γ", "distance_to_the_next_conduction_band_of_its_spin_eV": 1.59, "distance_to_the_conduction_bottom_of_the_other_spin_eV": 1.22, "hole_mass_mₑ": 4.6, "hole_masses_by_direction_mₑ": {"in the ab plane": 3.3, "along c": 19}, "hole_density_of_states_mass_mₑ": 7.9, "effective_density_of_valence_states_at_300_K_per_cm3": 5.5e+20, "valence_top_at": "zone-boundary point k = (0.5, 0, 0.5)", "distance_to_the_next_valence_band_of_its_spin_eV": 0.0, "distance_to_the_valence_top_of_the_other_spin_eV": 0.63}, "structure": {"cell": {"a": 7.691, "c": 16.364}, "sites": [["K", "3a", 0, 0, 0], ["Tl", "6c", 0, 0, 0.2582], ["V", "3b", 0, 0, 0.5], ["Cl", "18f", 0.052, 0.2762, 0.584]], "relaxed_in": "r²SCAN+U+rVV10 (U = 1 eV on V)", "starting_structure": "a calculated one from the Alexandria database"}, "ground_state": {"method": "r²SCAN+U+rVV10", "program": "dft", "energy_above_hull_meV_per_atom": 20, "magnetic_order": "ferromagnetic", "kind_of_order_is_decided_in_this_method": false}, "notes_on_the_results": {"notes": ["The gap of these bands, 1.40 eV, is well under HSE06's, 2.77, but HSE06 can overstate the gaps of such compounds, so either may be the nearer.", "The remaining notes are on the crystal's structure and ground state.", "The magnetic order is undecided, since the lowest states are too close to rank with confidence. The spins lie 7.0 Å or more apart and hardly couple, so they would be paramagnetic at all but the lowest temperatures.", "The gap depends on the order: in r²SCAN+U+rVV10 and on the same k-points, another state, with opposed spins and no net moment, has a gap that is 0.12 eV wider."], "on_the_method": {"known_error": "We have no test on magnets or on bands as narrow as its electrons' and holes', whose masses depend strongly on the functional and the U, and whose real carriers often hop as small polarons."}}, "run_times": {"this_property": ["r²SCAN+U+rVV10 single point with band energies, 6 runs (10 atoms, 6×6×6 k-mesh, spin-polarised): from 15 s (bands at 14 k-points) to 55 s (bands at 320 k-points) on 16 vCPUs (Intel Xeon), summing to 3.6 min.", "BoltzTraP2, band interpolation and Boltzmann transport (10 atoms, 3 bands, 574 irreducible k-points): 16 s on 4 vCPUs (Intel Xeon).", "Together these used 59 vCPU-minutes."]}}